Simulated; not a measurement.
{"formula": "BaP4Te2", "space_group": "Pnma", "property": "orbital make-up of the electronic states", "method": {"name": "r²SCAN+rVV10, with Löwdin's projections of the states", "program": "our DFT code", "known_error": "In our tests on 61 crystals, our DFT code and VASP agreed within 0.05 eV on a centre and 1 point on a share nine times in ten, but another choice of orbitals often changes a share by 10 to 60% of itself, and typically moves a centre by 0.1 eV, or by 0.3 for an early metal's d and 0.7 for a metal's p."}, "notes": ["Our DFT code projects the states on free atoms' orbitals, made orthogonal by Löwdin's method, and our own script averages over energy, so counts and shares are approximate.", "A shell's centre is the mean energy of the middle 80% of its filled states, over all its element's atoms, and its marks are the means around their 10% and 90% points. Its count includes its share of the bonds, so a formally empty shell has one too.", "Energies are from the valence-band top, and states are counted down to −17 eV. A shell may have gaps between its marks, so its centre is a mean and needn't be a level. Weight in a distant band can pull a mark far out, and the centre too.", "The shares of the highest filled and the lowest empty state are means over any states that are degenerate with them. Those within 0.3 eV can differ, since a flatter band nearby can outweigh that state.", "The rest of the states lies in shells that aren't named, such as most elements' outer s, or in no orbital, as between the atoms. Most metals' empty p shells aren't projected on, so their neighbours' counts and shares take in part of that weight.", "The empty d shell of Ba is projected on for the shares, and not for the counts.", "The d shell of Ba is wide enough to take in part of the neighbours' states, so its weight in the filled states can be too high.", "These states are calculated without spin–orbit coupling, which would split Ba 5p and Te 5p.", "The remaining notes are on the crystal's structure and ground state.", "The gap in r²SCAN+rVV10 is typically 20 to 30% too narrow, by our tests."], "structure": {"cell": {"a": 16.564, "b": 6.498, "c": 7.095}, "sites": [["Ba", "4c", 0.1621, 0.25, 0.1003], ["P", "4c", 0.0967, 0.25, 0.6659], ["P", "4c", 0.3785, 0.25, 0.1206], ["P", "8d", 0.0651, 0.0063, 0.4619], ["Te", "4c", 0.2473, 0.25, 0.5952], ["Te", "4c", 0.4373, 0.25, 0.4404]], "relaxed_in": "r²SCAN+rVV10", "starting_structure": "a measured one from the Crystallography Open Database"}, "values": {"filled_shells": {"Ba 5p": {"electrons_per_atom": 6.0, "centre_eV": -13.11, "lower_mark_eV": -13.3, "upper_mark_eV": -12.7}, "P 3p": {"electrons_per_atom": 3.4, "centre_eV": -4.38, "lower_mark_eV": -10.7, "upper_mark_eV": -1.3}, "Te 5s": {"electrons_per_atom": 1.9, "centre_eV": -10.35, "lower_mark_eV": -12.4, "upper_mark_eV": -6.3}, "Te 5p": {"electrons_per_atom": 4.6, "centre_eV": -1.88, "lower_mark_eV": -5.1, "upper_mark_eV": -0.5}}, "shares_within_0.3_eV_of_the_valence_band_top_percent": {"Te 5p": 63, "P 3p": 26, "Ba 5d": 5, "Te 5s": 2, "the rest": 5}, "shares_within_0.3_eV_of_the_conduction_band_bottom_percent": {"P 3p": 45, "Te 5p": 26, "Ba 5d": 6, "Te 5s": 1, "the rest": 22}, "shares_of_the_highest_filled_state_percent": {"Te 5p": 55, "P 3p": 36, "Ba 5d": 2, "Te 5s": 2, "the rest": 5}, "shares_of_the_lowest_empty_state_percent": {"Te 5p": 35, "P 3p": 34, "Ba 5d": 7, "the rest": 24}}, "ground_state": {"method": "r²SCAN+rVV10", "program": "our DFT code", "energy_above_hull_meV_per_atom": 0, "magnetic_order": "none"}, "notes_on_the_results": {"notes": ["The highest energy at which Ba 5p holds most of the states is −12.88 eV, with no empty range between that and the next filled states."]}, "run_times": {"this_property": ["Our DFT code, r²SCAN+rVV10 single point with density of states, 2 runs (28 atoms, 48 k-points, 288-point k-mesh for the density of states): 68 to 85 s each on 16 vCPUs (AMD EPYC).", "Of these, the runs added for the analysis of the shells (methods run: r²SCAN+rVV10) used 23 vCPU-minutes.", "Of these, the runs added for the analysis of the band edges (methods run: r²SCAN+rVV10) used 18 vCPU-minutes.", "A calculation may also rest on runs that weren't added for it."]}}